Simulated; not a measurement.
{"film": "amorphous InGaZnO₄", "defect": "one added H", "method": "Plane-wave PAW DFT in VASP 6.6.1, with the potentials In_d, Ga_d_GW, Zn, O and H, at 450 eV, in a periodic amorphous cell of about 72 metal atoms, made self-consistent at the one k-point (¼, ¼, ¼). Each run begins with a rough one in PBEsol, which in a charged cell gives a BRMIX warning, as it starts from neutral atoms. Every run is a single point at a structure that r²SCAN relaxed in our DFT code, in a cell that a learned potential had quenched. A defect's structure is a minimum from a search about one site. It needn't be the lowest there, nor its charge the stable one. The cell has one defect for about 100 O, and a uniform background cancels any charge. Its O are matched to the perfect film's by the least movement, which also names any vacant site, and a distance from the defect is from the nearest of that site and its H. r²SCAN and LAK are meta-GGAs, and HSE06 is a screened hybrid. A quadrupole coupling, as NMR sees it, is C_Q = eQV_zz/h, where V_zz is the largest principal value in size of the electric field gradient at the nucleus, with the atoms at rest and no spin. η is that tensor's asymmetry, from 0 to 1, and near 1 the sign of C_Q means little. Q is 2.85783 for ²H, −25.58 for ¹⁷O, 772 for ¹¹⁵In, 107 for ⁷¹Ga and 122 for ⁶⁷Zn, in mb (Pyykkö, Mol. Phys. 116, 1328, 2018), the last good to 8%. The cores are frozen, so their polarisation is left out. The atoms described are any H, any hydroxyl's O, the nearest metal to any H on metal and, where electrons are trapped, the nearby metal or pair of metals whose spheres gain most s electrons in r²SCAN. Beside an H, those must also match the metals that hold the electrons in our DFT code. If that leaves no O or no metal, the most changed one is added, which is that within 4 Å whose 1s level the defect moves most, up or down. In, Ga and Zn count as bonded to O within 2.65, 2.35 and 2.5 Å, and to H within 2.45, 2.2 and 2.25, and H to O within 1.3.", "film's_making": "The film is modelled by 8 cubic, periodic and stoichiometric cells of 168 atoms, with no surface and no hydrogen of their own. A learned potential cooled each from a melt, at 10 K/ps from 1,900 to 700 K, at no pressure. r²SCAN relaxed the cells to zero pressure, though a cube keeps a shear stress of about 1 GPa, and aged them: it put a vacancy (neutral, and +2) or a proton at each O, or a hydride beside each metal atom, relaxed, undid that and relaxed again, and kept any form that was over 0.04 eV lower with no O–O or metal–metal bond. A wider search can still find lower ones. A sputtered or ALD film isn't made so, and its structure may differ.", "known_errors": "Against PySCF's r²SCAN with all electrons in 11 small molecules, the gradients at In, Ga and Zn were on average 10 to 12% too small with the usual potentials, and 2 to 4% with semicore ones, which free the next s and p shells. With either they were about 4% too small at O, and 3% too large at H. In four cells of amorphous InGaZnO₄, semicore potentials raised In's by 10%, Ga's by 9% and Zn's by 4%. No value here is corrected for that. In five defects' cells with the usual potentials, a cutoff of 600 eV or four k-points moved an element's in r²SCAN by under 1% on average. No larger cell was tried, and no second code has repeated a film.", "lab_check": "Against seven measured couplings of Zn, Ga and O in crystalline oxides and hydroxides, r²SCAN's median miss was 20%, which misses our bar of 15%, LAK's 20% and HSE06's 18%. r²SCAN's were 20 to 26% too small at three Ga, 43% at the one Zn, and up to 17% too large at three O. With semicore potentials, which we tried afterwards, its median miss was 18%. We found none at In or H, or in a film.", "series": "Quadrupole couplings: added H atoms in amorphous InGaZnO₄", "cell": {"name": "cell 7, site 117", "atoms_with_no_defect": "In24 Ga24 Zn24 O96", "side_Å": 12.85, "film's_density_g/cm³": 5.84}, "charge": "−1", "hydrogen_is": "H on metal", "atoms_within_4_Å_of_the_defect_or_described_below,_by_their_numbers_in_this_cell,_xyz_in_Å": "H 168: 0.00 0.00 0.00; Zn 69: 0.45 -0.08 -1.56; Ga 44: 0.34 -1.17 1.37; O 135: -0.99 -2.26 0.27; O 117: 1.03 2.35 -0.26; O 79: 1.11 0.44 2.33; O 109: -1.38 -0.61 2.22; Ga 42: 0.79 2.10 1.53; O 118: 1.95 -1.82 0.59; O 155: 2.37 0.12 -1.87; O 89: -0.77 0.74 -2.82; In 8: -2.76 -1.22 0.59; O 127: -3.11 0.77 -0.01; O 161: 0.30 -1.87 -2.60; Ga 46: 2.91 -1.36 -0.89; In 6: -2.48 1.50 -1.85; O 103: -0.87 2.72 2.14; Zn 68: 2.77 2.02 -1.15; In 22: -0.87 -3.34 -1.52; O 107: 0.48 -2.63 2.72; In 12: -1.71 1.11 3.29; O 96: -2.02 3.29 -0.72", "about_this_form": ["This form came from a search for H on metal, which usually isn't the lowest at this charge: in r²SCAN a hydroxyl beside a metal–metal bond is often lower."], "nuclei": [{"nucleus": "²H of atom 168", "is": "an H on metal", "neighbours_(and_how_many_O_each_metal_has)": "Zn at 1.62 Å (3 O), Ga at 1.83 Å (5 O); nearest O at 2.48 and 2.58 Å", "C_Q_MHz": {"r²SCAN": 0.066, "LAK": 0.068, "HSE06": 0.069}, "η": {"r²SCAN": 0.26, "LAK": 0.26, "HSE06": 0.27}}, {"nucleus": "¹⁷O of atom 135", "is": "the most changed O within 4 Å", "neighbours_(and_how_many_O_each_metal_has)": "Ga at 2.04 Å (5 O), In at 2.08 Å (5 O), In at 2.09 Å (5 O), Zn at 2.26 Å (5 O)", "from_the_defect_Å": 2.48, "in_the_perfect_film": "Ga at 2.04 Å (5 O), Zn at 2.09 Å (4 O), In at 2.19 Å (5 O), In at 2.25 Å (6 O)", "moved_from_there_Å": 0.97, "in_the_perfect_film_in_r²SCAN": {"C_Q_MHz": -2.44, "η": 0.43}, "C_Q_MHz": {"r²SCAN": 3.79, "LAK": 3.56, "HSE06": 3.95}, "η": {"r²SCAN": 0.08, "LAK": 0.11, "HSE06": 0.03}}, {"nucleus": "⁶⁷Zn of atom 69", "is": "the nearest metal to an H on metal", "neighbours": "O at 1.94, 1.96 and 2.07 Å; H at 1.62 Å; nearest metal Ga at 2.85 Å", "from_the_defect_Å": 1.62, "in_the_perfect_film": "O at 1.93, 1.93, 2.03 and 2.09 Å; nearest metal Ga at 2.88 Å", "moved_from_there_Å": 0.25, "in_the_perfect_film_in_r²SCAN": {"C_Q_MHz": 17.4, "η": 0.75}, "C_Q_MHz": {"r²SCAN": 20.6, "LAK": 21.1, "HSE06": 21.3}, "η": {"r²SCAN": 0.14, "LAK": 0.15, "HSE06": 0.16}}], "other_atoms_within_4_Å": {"columns": "the atom (and its neighbours), its distance from the defect in Å, C_Q in MHz in the perfect film in r²SCAN, the same here in r²SCAN, LAK and HSE06, and η here in r²SCAN", "rows": ["Ga 44 (5 O and 1 H, was 5 O) 1.83 -15.5 -11.5 -11.6 -11.9 0.21", "O 117 (InGaZn) 2.58 3.44 4.71 4.42 4.89 0.48", "O 79 (Ga3) 2.62 6.16 5.74 5.36 5.95 0.37", "O 109 (In2GaZn) 2.68 -3.20 -3.07 -2.90 -3.24 0.28", "Ga 42 (4 O) 2.72 8.9 -8.9 -8.9 -9.2 0.95", "O 118 (InGa2) 2.73 4.97 4.87 4.51 5.12 0.61", "O 155 (GaZn3) 3.02 2.15 -2.16 -2.04 -2.28 0.68", "O 89 (In2Zn2) 3.02 1.84 -1.22 -1.18 -1.30 0.91", "In 8 (5 O) 3.08 -156 -217 -215 -229 0.58", "O 127 (In3) 3.21 5.36 5.63 5.15 5.96 0.49", "O 161 (In2GaZn) 3.22 -2.62 2.96 -2.82 -3.05 0.99", "Ga 46 (4 O) 3.33 -4.8 6.9 7.1 7.3 0.65", "In 6 (5 O) 3.44 171 178 175 187 0.68", "O 103 (In2Ga) 3.57 4.72 4.55 4.25 4.79 0.18", "Zn 68 (4 O) 3.62 28.4 27.4 27.9 27.8 0.38", "In 22 (5 O, was 6 O) 3.77 -187 165 162 174 0.43", "O 107 (In2GaZn) 3.81 -3.54 -3.38 -3.19 -3.57 0.63", "In 12 (5 O) 3.87 -171 -185 -183 -196 0.28", "O 96 (In3Zn) 3.93 -2.98 -2.97 -2.83 -3.11 0.89"]}, "run_times": ["r²SCAN ground state, with core levels and field gradients, in VASP, 2 runs (168 to 169 atoms): 487 to 541 s each on 16 vCPUs (AMD EPYC, Intel Xeon).", "LAK ground state, with core levels and field gradients, in VASP (169 atoms): 847 s on 16 vCPUs (Intel Xeon).", "HSE06 ground state, with core levels and field gradients, in VASP (169 atoms): 2,341 s on 16 vCPUs (AMD EPYC)."]}